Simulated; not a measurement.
{"step": "CH3I* → CH3* + I*", "face": "tetragonal WSi₂(112)", "about": "Part of a network of reactions for the thermal atomic layer deposition of WSi2 on itself. The slab was cut from the crystal at rev-vdW-DF2's lattice (a = 3.226, c = 7.858 Å), and is 8.4 Å thick, with its lowest 57% of atoms held and Si outermost. In rev-vdW-DF2 it had the lowest surface energy of 19 endings of 9 low-index faces that aren't polar, each in its smallest cell, at chemical potentials midway between those of the film's equilibria with its two neighbouring solids. In rev-vdW-DF2's tests of this slab with Cl, CO and an adatom, a finer k-mesh than the energies' moved an energy of adsorption by up to 0.005 eV (0.3%), a wider cell (where the site was the same) by 0.04 eV (2.4%), and more held layers by 0.09 eV (5.5%), where the percentages are of those energies' mean size. Its outer atoms shift off their symmetric places, in patterns that lie within 0.02 eV a cell of one another. The film is taken to be this form of the crystal, though it may grow in another, or be amorphous.", "method": "Plane-wave PAW DFT in our DFT code. rev-vdW-DF2 made the structures and vibrations, from starts that learned potentials proposed, and r²SCAN+rVV10, optB88-vdW and RPBE are single points on those structures. optB88-vdW is close kin to rev-vdW-DF2, so their agreement shows little, and RPBE has no dispersion, so it binds large fragments too weakly. A star marks what is adsorbed. Each fragment is alone in its cell on a clean face, where a film that grows is crowded and rough. Energies are electronic, with no zero-point energy unless they say so. The slab is W24Si60, with its lowest 48 atoms held, in a cell of 1.24 nm² by 25 Å, with a dipole correction. Its k-mesh is 2×2 shifted for structures and 3×3 for energies, which are extrapolated from a Gaussian smearing of 0.2 eV. Each energy had a search for lower electronic states. rev-vdW-DF2's also tested for a magnet, and the other methods have spin only where it found one. Wavenumbers are with the slab held still, so by the reduced mass the stretch of a bond to one of its atoms is too low, by up to about half where that atom is much the lighter. Reactants and products are each at their lowest found, and apart, from runs that aren't among those timed here. Free molecules and solids were relaxed in rev-vdW-DF2 too, in cells and meshes of their own, and each method has one cutoff for them and the slab. Atoms count as bonded within 1.22 times the sum of their covalent radii plus 0.1 Å, and hollows of different stacking aren't told apart.", "search": "The learned potential PET-MAD began 18 scans and 40 guesses with the bonds half made, and refined the lowest, which it also tried at 24 other places. Another learned potential climbed from 32 copies of the lowest tops. DFT tried 4 of the lowest paths, and a lower one may exist. Moves between sites and conformers are taken to be faster than the step. One calculator jumped between all these structures, which is the likely cause of any warning on its trajectory's energy.", "known_errors": ["Against 15 barriers of small molecules on Ru, Rh, Ir and NiAl, derived from measurements (three are those of functionals that match molecular beams, one of them RPBE), the mean absolute error was 0.41 eV (46% of the mean size) in rev-vdW-DF2, 0.50 (55%) in r²SCAN+rVV10, 0.35 (39%) in optB88-vdW and 0.16 (18%) in RPBE. On average rev-vdW-DF2 put the 7 from the gas 0.56 eV (77%) too low, the 5 splittings on the surface 0.29 eV (31%) too low and the 3 recombinations 0.28 eV (22%) too high. In rev-vdW-DF2, 29 differences between them of over 0.2 eV (0.87 on average) were 58% off, and 86% had the right sign. So rev-vdW-DF2 missed our pass mark (0.2 eV and 25%, with differences under 50% off and 85% right in sign). RPBE met it. Trends between faces are barely tested. No measured case had a halogen, a precursor or a large ligand, or was on Mo or a silicide.", "A random 162 steps were searched again on PET-MAD alone, about three times as hard and from another seed. In rev-vdW-DF2 its top was over 0.1 eV lower (about 14% of a typical barrier) in 24, and that much higher in 11. Only 10 of the lower ones were converged saddles that lead to the products, and those were at most 0.5 eV lower.", "As a test of the program alone, VASP made r²SCAN+rVV10 single points on the same structures for 1099 steps of smaller fragments without spin. Its barriers differed from our DFT code's by a mean 0.004 eV (0.6% of their mean size), and by at most 0.03."], "outcome": "The top is a saddle that was converged on DFT's forces, with a negative curvature along its mode. DFT relaxations from its two sides gave the structures before and after it. Those could stop at 0.05 eV/Å, so either may be a shelf and no true minimum.", "top_above_the_reactants_eV": {"rev-vdW-DF2": 0.38, "r²SCAN+rVV10": 0.44, "optB88-vdW": 0.38, "RPBE": 0.5, "range": "0.12 eV, 28% of their mean size (0.06 eV without RPBE)"}, "top_above_the_free_molecule_eV": {"rev-vdW-DF2": -0.15, "r²SCAN+rVV10": -0.16, "optB88-vdW": -0.19, "RPBE": 0.49, "range": "0.68 eV, 275% of their mean size (0.04 eV without RPBE)", "signs": "differ, but only by RPBE's"}, "reaction_energy_eV": {"rev-vdW-DF2": -2.19, "r²SCAN+rVV10": -2.4, "optB88-vdW": -2.21, "RPBE": -2.21, "range": "0.21 eV, 9% of their mean size (0.21 eV without RPBE)", "signs": "agree"}, "rates": {"about": "By transition-state theory, at kT/h over the highest in free energy of the top and the two sides, with no tunnelling, diffusion or count of equivalent paths. Where two fragments meet, a constant is per site, and is to be multiplied by both coverages. The adsorbate's atoms vibrate harmonically on a rigid slab, with imaginary modes and those under 50 cm⁻¹ raised to that, which understates the entropy of what is loosely bound.", "°C": [200, 300, 400], "forward": {"rev-vdW-DF2_zero_point_change_to_the_top_eV": -0.04, "rev-vdW-DF2_prefactor_over_the_top_at_300_°C_per_s": "6.2e+11", "log10_rate_constant_per_s": {"rev-vdW-DF2": [8.1, 8.8, 9.3], "r²SCAN+rVV10": [7.5, 8.3, 8.8], "optB88-vdW": [8.2, 8.9, 9.3], "RPBE": [6.9, 7.7, 8.4], "range": [1.3, 1.2, 0.9], "range_without_RPBE": [0.7, 0.6, 0.5]}}, "backward": {"rev-vdW-DF2_zero_point_change_to_the_top_eV": -0.02, "rev-vdW-DF2_prefactor_over_the_top_at_300_°C_per_s": "5.3e+12", "log10_rate_constant_per_s": {"rev-vdW-DF2": [-14.5, -9.7, -6.3], "r²SCAN+rVV10": [-17.3, -12.1, -8.3], "optB88-vdW": [-14.6, -9.8, -6.4], "RPBE": [-15.9, -10.9, -7.3], "range": [2.8, 2.4, 2.0], "range_without_RPBE": [2.8, 2.4, 2.0]}}, "from_the_gas": {"about": "Of an ideal gas that is trapped at every collision, and then either leaves or takes this step, on 15 sites a nm².", "collisions_per_site_and_s_at_10_Pa": [6800.0, 6200.0, 5700.0], "log10_chance_per_collision": {"rev-vdW-DF2": [-1.7, -1.8, -1.9], "r²SCAN+rVV10": [-1.6, -1.7, -1.8], "optB88-vdW": [-1.3, -1.5, -1.6], "RPBE": [-8.5, -7.4, -6.7], "range": [7.2, 5.9, 5.1], "range_without_RPBE": [0.4, 0.3, 0.3]}}}, "in_rev-vdW-DF2": {"apart": {"CH3I*": "I to 1 Si", "CH3*": "C to 1 Si", "I*": "I to 1 Si"}, "along_the_path": {"before": {"eV_against_the_top_on_the_structures_mesh": -0.4, "parting_C1–I5_Å": 2.15, "bonded": "I to 1 Si"}, "top": {"eV_against_the_top_on_the_structures_mesh": 0.0, "parting_C1–I5_Å": 2.54, "bonded": "I to 1 Si"}, "after": {"eV_against_the_top_on_the_structures_mesh": -2.57, "parting_C1–I5_Å": 4.51, "bonded": "C to 1 Si; I to 1 Si"}}, "at_the_top": {"bonds_to_the_slab_Å": {"I5–Si(s)": [2.71]}, "own_bonds_Å": {"C1–H2": 1.09, "C1–H3": 1.09, "C1–H4": 1.08, "C1–I5": 2.54}, "bader_charge_e": -0.12, "bader_charges_e": {"C1": -0.15, "H2": 0.07, "H3": 0.07, "H4": 0.07, "I5": -0.18}, "work_function_eV": {"clean": 4.63, "with_it": 4.37}, "largest_move_of_a_slab_atom_Å": 0.13, "wavenumbers_cm-1": "319i 32 48 88 120 193 263 682 787 860 1327 1368 3002 3168 3208", "structure_Å": "C1 0.00 0.00 2.30; H2 0.60 0.34 1.47; H3 0.03 0.59 3.22; H4 -0.87 -0.63 2.14; I5 1.56 -1.96 2.71; Si(s) 1.76 -2.11 0.02"}}, "notes": ["No barrier was sought between the gas and its adsorbed state."], "run_times": ["a search for a fragment's poses with the learned potential PET-MAD (89 atoms): 210 s on 16 vCPUs (Intel Xeon).", "a search for a step's saddles with the learned potential PET-MAD (89 atoms): 702 s on 16 vCPUs (Intel Xeon).", "rev-vdW-DF2 search for a saddle and its ends in our DFT code, with the learned potential PET-MAD choosing the steps, 2 runs (89 atoms): 345 to 616 s each on 16 vCPUs (AMD EPYC).", "rev-vdW-DF2 relaxation of a slab in our DFT code (84 atoms): 26 s on 16 vCPUs (AMD EPYC).", "rev-vdW-DF2 single point on a slab in our DFT code, with a search for lower electronic states, 3 runs (84 to 89 atoms): 16 to 231 s each on 16 vCPUs (AMD EPYC).", "r²SCAN+rVV10 single point on a slab in our DFT code, with a search for lower electronic states, 2 runs (84 to 89 atoms): 82 to 255 s each on 16 vCPUs (AMD EPYC, Intel Xeon).", "optB88-vdW single point on a slab in our DFT code, with a search for lower electronic states, 2 runs (84 to 89 atoms): 29 to 36 s each on 16 vCPUs (AMD EPYC).", "RPBE single point on a slab in our DFT code, with a search for lower electronic states, 2 runs (84 to 89 atoms): 19 to 30 s each on 16 vCPUs (AMD EPYC).", "searches for saddles and their ends with a learned potential, and not DFT (89 atoms): 25 s on one shared H100.", "rev-vdW-DF2 force constants of an adsorbate by finite differences in our DFT code (89 atoms): 519 s on 16 vCPUs (Intel Xeon)."]}